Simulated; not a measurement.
{"formula": "FeUBr6", "space_group": "C2/m", "property": "band gap", "method": {"name": "HSE06, without phonons or spin–orbit coupling", "program": "dft", "known_error": "We have no test on such magnets, and in our tests on four magnetic dioxides of actinides HSE06 missed the measured gap by 0.3 eV on average."}, "notes": ["Whether the gap is direct is judged in the zone of the magnetic cell, which is twice as large as the crystal's primitive cell and folds its bands.", "Excitations within a partly filled d shell can absorb light far below this gap.", "Spin–orbit coupling, which is left out, splits a partly filled f shell, and may change this gap markedly.", "The remaining notes are on the crystal's structure and ground state.", "A partly filled 5f shell has several states in r²SCAN, and a calculation can end in one that is up to 0.1 eV per atom above the lowest, with another gap and another ranking of the magnetic orders.", "The ground state's moments on uranium are the spins alone, without the orbital moments that spin–orbit coupling brings. The real moments on uranium, and their order, may be quite different, or they may vanish.", "r²SCAN puts the filled 5f levels of uranium too high and the empty ones too low, so the real gap may be much wider than r²SCAN's, as it was by 1.5 to 2 eV in our tests of three dioxides.", "r²SCAN+U+rVV10 can choose the wrong magnetic order, or give one to a crystal that really has none."], "caution": "The crystal's structure or ground state is in some doubt; see the notes after the results.", "structure": {"cell": {"a": 6.645, "b": 11.754, "c": 6.644, "beta": 108.94}, "sites": [["Fe", "2a", 0, 0, 0], ["U", "2d", 0, 0.5, 0.5], ["Br", "4i", 0.243, 0, 0.7593], ["Br", "8j", 0.2379, 0.1622, 0.2404]], "relaxed_in": "r²SCAN+U+rVV10 (U = 2.5 eV on Fe)", "starting_structure": "a calculated one from the Alexandria database"}, "values": {"band_gap_eV": 2.88, "gap_type": "indirect", "least_direct_gap_eV": 2.92, "band_gap_with_spin_orbit_eV": null, "sizes_of_the_largest_moments_within_atomic_spheres_μB": {"Fe": 3.65, "U": 1.93}}, "ground_state": {"method": "r²SCAN+U+rVV10", "program": "dft", "energy_above_hull_meV_per_atom": 51, "band_gap_eV": 1.0, "band_gap_with_spin_orbit_eV": 0.86, "magnetic_order": "antiferromagnetic", "kind_of_order_is_decided_in_this_method": false}, "notes_on_the_results": {"notes": ["HSE06 with spin–orbit coupling isn't set up here for magnets. The change that the coupling makes in r²SCAN+U+rVV10 would leave a gap of 2.74 eV, but what it does to this partly filled shell there needn't hold in HSE06.", "The remaining notes are on the crystal's structure and ground state.", "The magnetic order is undecided, since the lowest states are too close to rank with confidence."]}, "run_times": {"this_property": ["HSE06 single point with band energies (16 atoms, 20 k-points, bands at 8 k-points, spin-polarised): 51 min on 16 vCPUs (Intel Xeon).", "HSE06 single point with band energies (16 atoms, 20 k-points, bands at 8 k-points, spin-polarised): 36 min on 32 vCPUs (Intel Xeon).", "PBEsol+U single point, 2 runs (16 atoms, 6 k-points, spin-polarised): 10 to 90 s each on 4 vCPUs (Intel Xeon).", "PBEsol+U search for the lowest filling of the orbitals (16 atoms, 6 k-points, spin-polarised, light settings): 3.0 min on 4 vCPUs (Intel Xeon).", "Together these used 33 vCPU-hours."]}}